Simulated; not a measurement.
{"material": "amorphous Si₀.₈Y₀.₂O₁.₉ on GaN", "family": "amorphous insulators on GaN and silicon carbide", "design": {"channel": "GaN", "host": "Si", "guest": "Y", "share": 0.2, "nitrogen": 0}, "what": "one periodic stack of amorphous Si₀.₈Y₀.₂O₁.₉ and GaN(0001), with two interfaces", "formula": "Ga120Y8H18N120O85Si32", "method": "Quenched from the melt with the learned potential PET-MAD, and partly relaxed in r²SCAN with the channel's inner planes held. The barriers use this stack's line-up, HSE06 edges for the channel, and dielectric-dependent PBE0 edges for the vibrating glass. The channel is two mirrored halves, whose backs are capped with hydrogen and face each other across a gap.", "check_against_measurements": {"summary": "Barriers for holes were compared with 18 photoemission values from three groups, mostly of simple oxides on GaN. A change of insulator within one group's values was 0.63 eV off, against 1.03 eV for predicting no change, but among the metal oxides alone it was hardly better than predicting no change. Barriers for electrons failed the same check (1.6 eV off, no better than no change), and oxynitrides, the interface's own dipole and the other properties are unchecked.", "properties": {"barrier for holes": {"bar": "missed, with an error in a change of 0.63 eV, where 0.5 was allowed and predicting no change gives 1.03", "least_change_taken_as_resolved": "0.65 eV"}}, "failed": {"barrier for electrons": "an error in a change of 1.63 eV, against a bar of 0.50 and 1.60 for predicting no change"}}, "known_limit": "Against 12 measured cases on GaN and SiC, ten of this method's conduction edges were within about 0.8 eV, as often high as low. MgO's was about 3 eV too low, and that of an oxide of Al and Ti 1.5 eV too high. So a change in the barrier for electrons between insulators was no better than predicting none.", "caveats": ["By our own rule, a cell is partly crystallised if its cations' strongest Bragg peak is over half a perfect crystal's. Glassy ones have 0.15 to 0.4 of it, and some lie between.", "The hybrid's gaps of these glasses can miss those of real films by about 2 eV either way. Silica's is 9.9 eV against a measured 8.9 (Afanas'ev and Stesmans, 2000), and MgO's barriers on GaN are 2.3 eV for holes and 0.1 for electrons, against a measured 1.2 and 2.8 (Supardan and colleagues, 2019)."], "against_photoemission": "This very pair wasn't compared. In the check's SiO₂ on GaN, the barrier for holes is within 0.1 eV of the median of 2 series of measurements (whose values span 1.2 eV). This design may miss by another amount.", "quench_ps": 13.8, "partly_crystallised": false, "strongest_bragg_peak_of_the_cations": 0.237, "barriers_ev": {"electrons": 3.644, "holes": 1.748}, "r2scan_gap_at_one_k_point_ev": 1.628, "largest_force_left_ev_angstrom": 0.083, "structure_from_learned_potential": {"lattice_angstrom": [[9.567, 5.524, 0.0], [-9.567, 5.524, 0.0], [0.0, 0.0, 48.486]], "sites_fractional": [["Ga", 0.0032, 0.5019, 0.5775], ["Ga", 0.1667, 0.8297, 0.5797], ["Ga", 0.0066, 0.0025, 0.5795], ["Ga", 0.1743, 0.3364, 0.5775], ["Ga", 0.3296, 0.6669, 0.5791], ["Ga", 0.3338, 0.169, 0.574], ["Ga", 0.5006, 0.5046, 0.5773], ["Ga", 0.6684, 0.8353, 0.5716], ["Ga", 0.5059, 0.0049, 0.5788], ["Ga", 0.673, 0.3346, 0.5774], ["Ga", 0.8352, 0.666, 0.5799], ["Ga", 0.8423, 0.1686, 0.5819], ["N", 0.1689, 0.669, 0.5634], ["N", 0.3353, 0.0016, 0.5664], ["N", 0.1687, 0.1671, 0.5636], ["N", 0.338, 0.5063, 0.5645], ["N", 0.5002, 0.8343, 0.5657], ["N", 0.5024, 0.3367, 0.5657], ["N", 0.6681, 0.6675, 0.5649], ["N", 0.8376, 0.0008, 0.5658], ["N", 0.676, 0.1679, 0.5657], ["N", 0.8356, 0.5031, 0.5648], ["N", 0.0008, 0.8336, 0.5666], ["N", 0.0045, 0.3325, 0.566], ["Ga", 0.1667, 0.6668, 0.5246], ["Ga", 0.3328, 0.9985, 0.5252], ["Ga", 0.1661, 0.1667, 0.524], ["Ga", 0.3335, 0.5012, 0.5248], ["Ga", 0.4977, 0.8327, 0.5247], ["Ga", 0.501, 0.3342, 0.5246], ["Ga", 0.6674, 0.6655, 0.5242], ["Ga", 0.836, 0.0027, 0.5249], ["Ga", 0.6689, 0.1667, 0.5256], ["Ga", 0.8345, 0.5011, 0.525], ["Ga", 0.0003, 0.8332, 0.526], ["Ga", 0.0001, 0.3331, 0.5256], ["N", 0.0, 0.5, 0.5119], ["N", 0.1667, 0.8333, 0.5119], ["N", 0.0, 0.0, 0.5119], ["N", 0.1667, 0.3333, 0.5119], ["N", 0.3333, 0.6667, 0.5119], ["N", 0.3333, 0.1667, 0.5119], ["N", 0.5, 0.5, 0.5119], ["N", 0.6667, 0.8333, 0.5119], ["N", 0.5, 0.0, 0.5119], ["N", 0.6667, 0.3333, 0.5119], ["N", 0.8333, 0.6667, 0.5119], ["N", 0.8333, 0.1667, 0.5119], ["Ga", 0.0, 0.5, 0.4715], ["Ga", 0.1667, 0.8333, 0.4715], ["Ga", 0.0, 0.0, 0.4715], ["Ga", 0.1667, 0.3333, 0.4715], ["Ga", 0.3333, 0.6667, 0.4715], ["Ga", 0.3333, 0.1667, 0.4715], ["Ga", 0.5, 0.5, 0.4715], ["Ga", 0.6667, 0.8333, 0.4715], ["Ga", 0.5, 0.0, 0.4715], ["Ga", 0.6667, 0.3333, 0.4715], ["Ga", 0.8333, 0.6667, 0.4715], ["Ga", 0.8333, 0.1667, 0.4715], ["N", 0.1667, 0.6667, 0.4583], ["N", 0.3333, 1.0, 0.4583], ["N", 0.1667, 0.1667, 0.4583], ["N", 0.3333, 0.5, 0.4583], ["N", 0.5, 0.8333, 0.4583], ["N", 0.5, 0.3333, 0.4583], ["N", 0.6667, 0.6667, 0.4583], ["N", 0.8333, 1.0, 0.4583], ["N", 0.6667, 0.1667, 0.4583], ["N", 0.8333, 0.5, 0.4583], ["N", 0.0, 0.8333, 0.4583], ["N", 1.0, 0.3333, 0.4583], ["Ga", 0.1667, 0.6667, 0.418], ["Ga", 0.3333, 1.0, 0.418], ["Ga", 0.1667, 0.1667, 0.418], ["Ga", 0.3333, 0.5, 0.418], ["Ga", 0.5, 0.8333, 0.418], ["Ga", 0.5, 0.3333, 0.418], ["Ga", 0.6667, 0.6667, 0.418], ["Ga", 0.8333, 1.0, 0.418], ["Ga", 0.6667, 0.1667, 0.418], ["Ga", 0.8333, 0.5, 0.418], ["Ga", 0.0, 0.8333, 0.418], ["Ga", 1.0, 0.3333, 0.418], ["N", 0.0, 0.5, 0.4048], ["N", 0.1667, 0.8333, 0.4048], ["N", 0.0, 0.0, 0.4048], ["N", 0.1667, 0.3333, 0.4048], ["N", 0.3333, 0.6667, 0.4048], ["N", 0.3333, 0.1667, 0.4048], ["N", 0.5, 0.5, 0.4048], ["N", 0.6667, 0.8333, 0.4048], ["N", 0.5, 0.0, 0.4048], ["N", 0.6667, 0.3333, 0.4048], ["N", 0.8333, 0.6667, 0.4048], ["N", 0.8333, 0.1667, 0.4048], ["Ga", 0.0, 0.5, 0.3644], ["Ga", 0.1667, 0.8333, 0.3644], ["Ga", 0.0, 0.0, 0.3644], ["Ga", 0.1667, 0.3333, 0.3644], ["Ga", 0.3333, 0.6667, 0.3644], ["Ga", 0.3333, 0.1667, 0.3644], ["Ga", 0.5, 0.5, 0.3644], ["Ga", 0.6667, 0.8333, 0.3644], ["Ga", 0.5, 0.0, 0.3644], ["Ga", 0.6667, 0.3333, 0.3644], ["Ga", 0.8333, 0.6667, 0.3644], ["Ga", 0.8333, 0.1667, 0.3644], ["N", 0.1667, 0.6667, 0.3512], ["N", 0.3333, 1.0, 0.3512], ["N", 0.1667, 0.1667, 0.3512], ["N", 0.3333, 0.5, 0.3512], ["N", 0.5, 0.8333, 0.3512], ["N", 0.5, 0.3333, 0.3512], ["N", 0.6667, 0.6667, 0.3512], ["N", 0.8333, 1.0, 0.3512], ["N", 0.6667, 0.1667, 0.3512], ["N", 0.8333, 0.5, 0.3512], ["N", 0.0, 0.8333, 0.3512], ["N", 1.0, 0.3333, 0.3512], ["H", 0.3333, 1.0, 0.3302], ["H", 0.1667, 0.1667, 0.3302], ["H", 0.3333, 0.5, 0.3302], ["H", 0.5, 0.8333, 0.3302], ["H", 0.6667, 0.6667, 0.3302], ["H", 0.6667, 0.1667, 0.3302], ["H", 0.8333, 0.5, 0.3302], ["H", 0.0, 0.8333, 0.3302], ["H", 1.0, 0.3333, 0.3302], ["Ga", 0.9932, 0.4952, 0.0011], ["Ga", 0.1546, 0.8223, 0.0], ["Ga", 0.0015, 0.0022, 0.0012], ["Ga", 0.1636, 0.3343, 0.9995], ["Ga", 0.3301, 0.6691, 0.0024], ["Ga", 0.3302, 0.1695, 0.9983], ["Ga", 0.4951, 0.5002, 0.0014], ["Ga", 0.6597, 0.8348, 0.0006], ["Ga", 0.4995, 0.0036, 0.0008], ["Ga", 0.6642, 0.3341, 0.0], ["Ga", 0.8203, 0.6729, 0.9959], ["Ga", 0.83, 0.1641, 0.0021], ["N", 0.1599, 0.6631, 0.015], ["N", 0.3253, 0.9969, 0.0107], ["N", 0.1672, 0.1707, 0.0139], ["N", 0.3272, 0.5008, 0.0139], ["N", 0.4958, 0.8368, 0.0142], ["N", 0.4985, 0.3329, 0.0135], ["N", 0.6605, 0.6678, 0.0133], ["N", 0.8306, 0.9976, 0.0136], ["N", 0.6646, 0.1676, 0.0147], ["N", 0.8293, 0.5077, 0.011], ["N", 0.9914, 0.8283, 0.0124], ["N", 0.9967, 0.33, 0.0137], ["Ga", 0.1658, 0.6664, 0.0543], ["Ga", 0.3319, 0.9999, 0.0526], ["Ga", 0.1675, 0.1677, 0.0535], ["Ga", 0.3322, 0.4996, 0.0538], ["Ga", 0.5, 0.834, 0.0541], ["Ga", 0.4998, 0.3328, 0.0534], ["Ga", 0.6668, 0.6668, 0.0533], ["Ga", 0.8332, 0.9996, 0.0537], ["Ga", 0.6666, 0.167, 0.0541], ["Ga", 0.8327, 0.502, 0.0525], ["Ga", 0.9981, 0.8317, 0.053], ["Ga", 0.0005, 0.333, 0.0538], ["N", 0.0, 0.5, 0.0668], ["N", 0.1667, 0.8333, 0.0668], ["N", 0.0, 0.0, 0.0668], ["N", 0.1667, 0.3333, 0.0668], ["N", 0.3333, 0.6667, 0.0668], ["N", 0.3333, 0.1667, 0.0668], ["N", 0.5, 0.5, 0.0668], ["N", 0.6667, 0.8333, 0.0668], ["N", 0.5, 0.0, 0.0668], ["N", 0.6667, 0.3333, 0.0668], ["N", 0.8333, 0.6667, 0.0668], ["N", 0.8333, 0.1667, 0.0668], ["Ga", 0.0, 0.5, 0.1071], ["Ga", 0.1667, 0.8333, 0.1071], ["Ga", 0.0, 0.0, 0.1071], ["Ga", 0.1667, 0.3333, 0.1071], ["Ga", 0.3333, 0.6667, 0.1071], ["Ga", 0.3333, 0.1667, 0.1071], ["Ga", 0.5, 0.5, 0.1071], ["Ga", 0.6667, 0.8333, 0.1071], ["Ga", 0.5, 0.0, 0.1071], ["Ga", 0.6667, 0.3333, 0.1071], ["Ga", 0.8333, 0.6667, 0.1071], ["Ga", 0.8333, 0.1667, 0.1071], ["N", 0.1667, 0.6667, 0.1203], ["N", 0.3333, 1.0, 0.1203], ["N", 0.1667, 0.1667, 0.1203], ["N", 0.3333, 0.5, 0.1203], ["N", 0.5, 0.8333, 0.1203], ["N", 0.5, 0.3333, 0.1203], ["N", 0.6667, 0.6667, 0.1203], ["N", 0.8333, 1.0, 0.1203], ["N", 0.6667, 0.1667, 0.1203], ["N", 0.8333, 0.5, 0.1203], ["N", 0.0, 0.8333, 0.1203], ["N", 1.0, 0.3333, 0.1203], ["Ga", 0.1667, 0.6667, 0.1607], ["Ga", 0.3333, 1.0, 0.1607], ["Ga", 0.1667, 0.1667, 0.1607], ["Ga", 0.3333, 0.5, 0.1607], ["Ga", 0.5, 0.8333, 0.1607], ["Ga", 0.5, 0.3333, 0.1607], ["Ga", 0.6667, 0.6667, 0.1607], ["Ga", 0.8333, 1.0, 0.1607], ["Ga", 0.6667, 0.1667, 0.1607], ["Ga", 0.8333, 0.5, 0.1607], ["Ga", 0.0, 0.8333, 0.1607], ["Ga", 1.0, 0.3333, 0.1607], ["N", 0.0, 0.5, 0.1739], ["N", 0.1667, 0.8333, 0.1739], ["N", 0.0, 0.0, 0.1739], ["N", 0.1667, 0.3333, 0.1739], ["N", 0.3333, 0.6667, 0.1739], ["N", 0.3333, 0.1667, 0.1739], ["N", 0.5, 0.5, 0.1739], ["N", 0.6667, 0.8333, 0.1739], ["N", 0.5, 0.0, 0.1739], ["N", 0.6667, 0.3333, 0.1739], ["N", 0.8333, 0.6667, 0.1739], ["N", 0.8333, 0.1667, 0.1739], ["Ga", 0.0, 0.5, 0.2143], ["Ga", 0.1667, 0.8333, 0.2143], ["Ga", 0.0, 0.0, 0.2143], ["Ga", 0.1667, 0.3333, 0.2143], ["Ga", 0.3333, 0.6667, 0.2143], ["Ga", 0.3333, 0.1667, 0.2143], ["Ga", 0.5, 0.5, 0.2143], ["Ga", 0.6667, 0.8333, 0.2143], ["Ga", 0.5, 0.0, 0.2143], ["Ga", 0.6667, 0.3333, 0.2143], ["Ga", 0.8333, 0.6667, 0.2143], ["Ga", 0.8333, 0.1667, 0.2143], ["N", 0.1667, 0.6667, 0.2275], ["N", 0.3333, 1.0, 0.2275], ["N", 0.1667, 0.1667, 0.2275], ["N", 0.3333, 0.5, 0.2275], ["N", 0.5, 0.8333, 0.2275], ["N", 0.5, 0.3333, 0.2275], ["N", 0.6667, 0.6667, 0.2275], ["N", 0.8333, 1.0, 0.2275], ["N", 0.6667, 0.1667, 0.2275], ["N", 0.8333, 0.5, 0.2275], ["N", 0.0, 0.8333, 0.2275], ["N", 1.0, 0.3333, 0.2275], ["H", 0.3333, 1.0, 0.2485], ["H", 0.1667, 0.1667, 0.2485], ["H", 0.3333, 0.5, 0.2485], ["H", 0.5, 0.8333, 0.2485], ["H", 0.6667, 0.6667, 0.2485], ["H", 0.6667, 0.1667, 0.2485], ["H", 0.8333, 0.5, 0.2485], ["H", 0.0, 0.8333, 0.2485], ["H", 1.0, 0.3333, 0.2485], ["O", 0.4313, 0.1834, 0.7871], ["O", 0.0295, 0.0121, 0.9647], ["O", 0.1383, 0.6348, 0.6593], ["O", 0.509, 0.5184, 0.6181], ["Y", 0.0085, 0.8508, 0.9338], ["O", 0.1516, 0.4226, 0.8063], ["Si", 0.5724, 0.7204, 0.7749], ["Si", 0.3671, 0.3748, 0.6323], ["O", 0.7411, 0.0086, 0.745], ["O", 0.4022, 0.6203, 0.8765], ["O", 0.8183, 0.1603, 0.9634], ["O", 0.0694, 0.219, 0.6587], ["O", 0.7891, 0.7128, 0.9568], ["O", 0.3018, 0.3104, 0.7592], ["Si", 0.0406, 0.8552, 0.8633], ["O", 0.7186, 0.1114, 0.8703], ["Si", 0.5429, 0.0205, 0.6475], ["Si", 0.7268, 0.0249, 0.7779], ["O", 0.0399, 0.7369, 0.8427], ["O", 0.2446, 0.3337, 0.6112], ["O", 0.3925, 0.1873, 0.8944], ["O", 0.332, 0.4083, 0.6627], ["O", 0.1417, 0.7999, 0.7502], ["Si", 0.6787, 0.3986, 0.8663], ["Y", 0.1976, 0.4655, 0.8959], ["O", 0.4012, 0.9718, 0.7618], ["O", 0.2138, 0.9707, 0.869], ["Si", 0.5409, 0.7648, 0.8854], ["Si", 0.0327, 0.6382, 0.7417], ["Y", 0.3497, 0.5065, 0.8351], ["O", 0.6383, 0.8691, 0.7915], ["O", 0.1486, 0.4871, 0.8549], ["O", 0.4222, 0.2612, 0.632], ["Si", 0.7212, 0.8758, 0.6661], ["O", 0.5876, 0.1809, 0.6579], ["O", 0.8377, 0.9196, 0.925], ["Si", 0.1581, 0.6543, 0.6263], ["O", 0.6491, 0.8254, 0.8604], ["O", 0.5199, 0.0141, 0.6152], ["Si", 0.3202, 0.2383, 0.7903], ["Y", 0.8332, 0.0182, 0.8466], ["O", 0.5353, 0.0348, 0.9624], ["O", 0.58, 0.2584, 0.8498], ["O", 0.3037, 0.9366, 0.7095], ["O", 0.3081, 0.6967, 0.9654], ["O", 0.0801, 0.5407, 0.7572], ["O", 0.6864, 0.1638, 0.9194], ["O", 0.2123, 0.2557, 0.7064], ["Si", 0.242, 0.0468, 0.8997], ["O", 0.5407, 0.7476, 0.7429], ["O", 0.5885, 0.7251, 0.9153], ["O", 0.3994, 0.9124, 0.6632], ["O", 0.8799, 0.1527, 0.618], ["Y", 0.3993, 0.866, 0.9317], ["O", 0.6292, 0.8302, 0.9636], ["Si", 0.1473, 0.6311, 0.9526], ["O", 0.9705, 0.9378, 0.8494], ["Y", 0.2299, 0.4845, 0.7673], ["Y", 0.4877, 0.0475, 0.8602], ["O", 0.9428, 0.2391, 0.8376], ["O", 0.1627, 0.7973, 0.6162], ["O", 0.1082, 0.7536, 0.9624], ["Si", 0.48, 0.0651, 0.7895], ["O", 0.7903, 0.375, 0.8849], ["O", 0.8841, 0.6332, 0.7481], ["O", 0.6831, 0.6657, 0.7723], ["Si", 0.0049, 0.0449, 0.7778], ["O", 0.1536, 0.1121, 0.7942], ["O", 0.1881, 0.6358, 0.9204], ["O", 0.8782, 0.9651, 0.6556], ["O", 0.3012, 0.6567, 0.616], ["O", 0.3469, 0.2136, 0.9614], ["O", 0.1215, 0.0752, 0.9109], ["O", 0.4674, 0.4927, 0.9644], ["O", 0.7717, 0.5339, 0.8471], ["O", 0.1843, 0.3277, 0.9602], ["O", 0.263, 0.9473, 0.9214], ["O", 0.7158, 0.8603, 0.6995], ["O", 0.0425, 0.1304, 0.7483], ["Si", 0.2736, 0.9453, 0.7416], ["O", 0.978, 0.7854, 0.8926], ["Si", 0.1837, 0.3285, 0.6796], ["O", 0.9367, 0.8794, 0.7724], ["O", 0.6496, 0.1139, 0.7842], ["Si", 0.1999, 0.1901, 0.7364], ["Si", 0.9698, 0.1005, 0.636], ["O", 0.6528, 0.7161, 0.6544], ["Si", 0.7968, 0.2347, 0.893], ["O", 0.4412, 0.9873, 0.8184], ["Si", 0.9129, 0.5991, 0.8289], ["Si", 0.3865, 0.8699, 0.6951], ["Si", 0.7066, 0.7895, 0.9402], ["Si", 0.6635, 0.597, 0.6372], ["O", 0.4258, 0.6161, 0.7892], ["O", 0.6813, 0.3391, 0.614], ["O", 0.9542, 0.4814, 0.8219], ["O", 0.3492, 0.3791, 0.9184], ["Si", 0.3423, 0.3508, 0.9519], ["O", 0.6467, 0.9612, 0.6555], ["O", 0.8832, 0.0741, 0.7915], ["O", 0.0487, 0.0478, 0.6153], ["O", 0.5764, 0.4405, 0.8842], ["O", 0.6873, 0.3131, 0.9634], ["O", 0.0216, 0.5171, 0.6141], ["Y", 0.9839, 0.1347, 0.9359], ["Si", 0.1505, 0.591, 0.6899], ["Si", 0.6841, 0.1753, 0.9524], ["O", 0.3082, 0.7025, 0.7008], ["O", 0.1405, 0.4384, 0.6921], ["Si", 0.4104, 0.3433, 0.8899], ["O", 0.5371, 0.9386, 0.7098], ["O", 0.9552, 0.2713, 0.9025], ["Si", 0.8469, 0.7079, 0.7732], ["O", 0.7905, 0.6627, 0.6161], ["O", 0.3746, 0.3592, 0.8117], ["O", 0.4813, 0.8746, 0.8919], ["O", 0.0302, 0.4849, 0.9644], ["O", 0.8762, 0.6497, 0.8006], ["Si", 0.5869, 0.3068, 0.6407], ["O", 0.2405, 0.0719, 0.7404], ["Si", 0.6342, 0.8872, 0.7241], ["O", 0.6416, 0.4623, 0.6553], ["O", 0.0375, 0.6055, 0.7088], ["O", 0.3039, 0.3525, 0.8687], ["Si", 0.036, 0.3989, 0.8306]]}, "structure_after_r2scan": {"lattice_angstrom": [[9.567, 5.524, 0.0], [-9.567, 5.524, 0.0], [0.0, 0.0, 48.486]], "sites_fractional": [["Ga", 0.0021, 0.4992, 0.5779], ["Ga", 0.1668, 0.8289, 0.58], ["Ga", 0.0038, 0.9991, 0.5785], ["Ga", 0.1756, 0.3314, 0.5778], ["Ga", 0.3284, 0.6644, 0.5792], ["Ga", 0.3289, 0.1719, 0.576], ["Ga", 0.5004, 0.5002, 0.5784], ["Ga", 0.666, 0.833, 0.5721], ["Ga", 0.5044, 0.0033, 0.5791], ["Ga", 0.6717, 0.331, 0.5775], ["Ga", 0.8354, 0.6636, 0.5798], ["Ga", 0.8398, 0.1644, 0.5821], ["N", 0.1678, 0.667, 0.5635], ["N", 0.3345, 0.0038, 0.5673], ["N", 0.164, 0.163, 0.5626], ["N", 0.338, 0.5035, 0.5652], ["N", 0.4977, 0.8319, 0.5656], ["N", 0.502, 0.3341, 0.5659], ["N", 0.6669, 0.6651, 0.5655], ["N", 0.835, 0.9977, 0.5655], ["N", 0.675, 0.165, 0.5655], ["N", 0.8346, 0.4998, 0.5649], ["N", 0.0002, 0.8306, 0.5663], ["N", 0.005, 0.3299, 0.5667], ["Ga", 0.1665, 0.6667, 0.5247], ["Ga", 0.3327, 0.9996, 0.5258], ["Ga", 0.166, 0.1663, 0.5237], ["Ga", 0.3337, 0.501, 0.5251], ["Ga", 0.4975, 0.8326, 0.5248], ["Ga", 0.5007, 0.3335, 0.525], ["Ga", 0.6671, 0.6651, 0.5246], ["Ga", 0.8355, 0.0022, 0.5249], ["Ga", 0.6687, 0.1663, 0.5256], ["Ga", 0.8343, 0.5006, 0.5252], ["Ga", 0.0003, 0.8327, 0.5259], ["Ga", 0.0005, 0.3327, 0.526], ["N", 0.0, 0.5, 0.5119], ["N", 0.1667, 0.8333, 0.5119], ["N", 0.0, 0.0, 0.5119], ["N", 0.1667, 0.3333, 0.5119], ["N", 0.3333, 0.6667, 0.5119], ["N", 0.3333, 0.1667, 0.5119], ["N", 0.5, 0.5, 0.5119], ["N", 0.6667, 0.8333, 0.5119], ["N", 0.5, 0.0, 0.5119], ["N", 0.6667, 0.3333, 0.5119], ["N", 0.8333, 0.6667, 0.5119], ["N", 0.8333, 0.1667, 0.5119], ["Ga", 0.0, 0.5, 0.4715], ["Ga", 0.1667, 0.8333, 0.4715], ["Ga", 0.0, 0.0, 0.4715], ["Ga", 0.1667, 0.3333, 0.4715], ["Ga", 0.3333, 0.6667, 0.4715], ["Ga", 0.3333, 0.1667, 0.4715], ["Ga", 0.5, 0.5, 0.4715], ["Ga", 0.6667, 0.8333, 0.4715], ["Ga", 0.5, 0.0, 0.4715], ["Ga", 0.6667, 0.3333, 0.4715], ["Ga", 0.8333, 0.6667, 0.4715], ["Ga", 0.8333, 0.1667, 0.4715], ["N", 0.1667, 0.6667, 0.4583], ["N", 0.3333, 1.0, 0.4583], ["N", 0.1667, 0.1667, 0.4583], ["N", 0.3333, 0.5, 0.4583], ["N", 0.5, 0.8333, 0.4583], ["N", 0.5, 0.3333, 0.4583], ["N", 0.6667, 0.6667, 0.4583], ["N", 0.8333, 1.0, 0.4583], ["N", 0.6667, 0.1667, 0.4583], ["N", 0.8333, 0.5, 0.4583], ["N", 0.0, 0.8333, 0.4583], ["N", 1.0, 0.3333, 0.4583], ["Ga", 0.1667, 0.6667, 0.418], ["Ga", 0.3333, 1.0, 0.418], ["Ga", 0.1667, 0.1667, 0.418], ["Ga", 0.3333, 0.5, 0.418], ["Ga", 0.5, 0.8333, 0.418], ["Ga", 0.5, 0.3333, 0.418], ["Ga", 0.6667, 0.6667, 0.418], ["Ga", 0.8333, 1.0, 0.418], ["Ga", 0.6667, 0.1667, 0.418], ["Ga", 0.8333, 0.5, 0.418], ["Ga", 0.0, 0.8333, 0.418], ["Ga", 1.0, 0.3333, 0.418], ["N", 0.0, 0.5, 0.4048], ["N", 0.1667, 0.8333, 0.4048], ["N", 0.0, 0.0, 0.4048], ["N", 0.1667, 0.3333, 0.4048], ["N", 0.3333, 0.6667, 0.4048], ["N", 0.3333, 0.1667, 0.4048], ["N", 0.5, 0.5, 0.4048], ["N", 0.6667, 0.8333, 0.4048], ["N", 0.5, 0.0, 0.4048], ["N", 0.6667, 0.3333, 0.4048], ["N", 0.8333, 0.6667, 0.4048], ["N", 0.8333, 0.1667, 0.4048], ["Ga", 0.0, 0.5, 0.3644], ["Ga", 0.1667, 0.8333, 0.3644], ["Ga", 0.0, 0.0, 0.3644], ["Ga", 0.1667, 0.3333, 0.3644], ["Ga", 0.3333, 0.6667, 0.3644], ["Ga", 0.3333, 0.1667, 0.3644], ["Ga", 0.5, 0.5, 0.3644], ["Ga", 0.6667, 0.8333, 0.3644], ["Ga", 0.5, 0.0, 0.3644], ["Ga", 0.6667, 0.3333, 0.3644], ["Ga", 0.8333, 0.6667, 0.3644], ["Ga", 0.8333, 0.1667, 0.3644], ["N", 0.1667, 0.6667, 0.3512], ["N", 0.3333, 1.0, 0.3512], ["N", 0.1667, 0.1667, 0.3512], ["N", 0.3333, 0.5, 0.3512], ["N", 0.5, 0.8333, 0.3512], ["N", 0.5, 0.3333, 0.3512], ["N", 0.6667, 0.6667, 0.3512], ["N", 0.8333, 1.0, 0.3512], ["N", 0.6667, 0.1667, 0.3512], ["N", 0.8333, 0.5, 0.3512], ["N", 0.0, 0.8333, 0.3512], ["N", 1.0, 0.3333, 0.3512], ["H", 0.3333, 1.0, 0.3302], ["H", 0.1667, 0.1667, 0.3302], ["H", 0.3333, 0.5, 0.3302], ["H", 0.5, 0.8333, 0.3302], ["H", 0.6667, 0.6667, 0.3302], ["H", 0.6667, 0.1667, 0.3302], ["H", 0.8333, 0.5, 0.3302], ["H", 0.0, 0.8333, 0.3302], ["H", 1.0, 0.3333, 0.3302], ["Ga", 0.9971, 0.4965, 0.0007], ["Ga", 0.1573, 0.8228, 0.9999], ["Ga", 0.0043, 0.0033, 0.0014], ["Ga", 0.1671, 0.3354, 0.9996], ["Ga", 0.3329, 0.6708, 0.0027], ["Ga", 0.3331, 0.1704, 0.9985], ["Ga", 0.4981, 0.5013, 0.0014], ["Ga", 0.6628, 0.8359, 0.0004], ["Ga", 0.5026, 0.0045, 0.0008], ["Ga", 0.6675, 0.3348, 0.9997], ["Ga", 0.8236, 0.674, 0.9959], ["Ga", 0.8334, 0.1651, 0.0022], ["N", 0.1623, 0.664, 0.0151], ["N", 0.3281, 0.9976, 0.0107], ["N", 0.1703, 0.172, 0.0141], ["N", 0.3303, 0.5022, 0.0138], ["N", 0.4993, 0.8381, 0.0143], ["N", 0.5021, 0.3342, 0.0135], ["N", 0.6634, 0.669, 0.0132], ["N", 0.8332, 0.9984, 0.0137], ["N", 0.6678, 0.1688, 0.0146], ["N", 0.8327, 0.5082, 0.0109], ["N", 0.9946, 0.8293, 0.0125], ["N", 0.0001, 0.3315, 0.0137], ["Ga", 0.1659, 0.6664, 0.0543], ["Ga", 0.3322, 0.9999, 0.0525], ["Ga", 0.1677, 0.168, 0.0536], ["Ga", 0.3324, 0.4997, 0.0537], ["Ga", 0.5004, 0.8343, 0.054], ["Ga", 0.5004, 0.333, 0.0533], ["Ga", 0.6671, 0.667, 0.0533], ["Ga", 0.8333, 0.9996, 0.0537], ["Ga", 0.6668, 0.1672, 0.0541], ["Ga", 0.8331, 0.5022, 0.0523], ["Ga", 0.9984, 0.8317, 0.0529], ["Ga", 0.0009, 0.3333, 0.0537], ["N", 0.0, 0.5, 0.0668], ["N", 0.1667, 0.8333, 0.0668], ["N", 0.0, 0.0, 0.0668], ["N", 0.1667, 0.3333, 0.0668], ["N", 0.3333, 0.6667, 0.0668], ["N", 0.3333, 0.1667, 0.0668], ["N", 0.5, 0.5, 0.0668], ["N", 0.6667, 0.8333, 0.0668], ["N", 0.5, 0.0, 0.0668], ["N", 0.6667, 0.3333, 0.0668], ["N", 0.8333, 0.6667, 0.0668], ["N", 0.8333, 0.1667, 0.0668], ["Ga", 0.0, 0.5, 0.1071], ["Ga", 0.1667, 0.8333, 0.1071], ["Ga", 0.0, 0.0, 0.1071], ["Ga", 0.1667, 0.3333, 0.1071], ["Ga", 0.3333, 0.6667, 0.1071], ["Ga", 0.3333, 0.1667, 0.1071], ["Ga", 0.5, 0.5, 0.1071], ["Ga", 0.6667, 0.8333, 0.1071], ["Ga", 0.5, 0.0, 0.1071], ["Ga", 0.6667, 0.3333, 0.1071], ["Ga", 0.8333, 0.6667, 0.1071], ["Ga", 0.8333, 0.1667, 0.1071], ["N", 0.1667, 0.6667, 0.1203], ["N", 0.3333, 1.0, 0.1203], ["N", 0.1667, 0.1667, 0.1203], ["N", 0.3333, 0.5, 0.1203], ["N", 0.5, 0.8333, 0.1203], ["N", 0.5, 0.3333, 0.1203], ["N", 0.6667, 0.6667, 0.1203], ["N", 0.8333, 1.0, 0.1203], ["N", 0.6667, 0.1667, 0.1203], ["N", 0.8333, 0.5, 0.1203], ["N", 0.0, 0.8333, 0.1203], ["N", 1.0, 0.3333, 0.1203], ["Ga", 0.1667, 0.6667, 0.1607], ["Ga", 0.3333, 1.0, 0.1607], ["Ga", 0.1667, 0.1667, 0.1607], ["Ga", 0.3333, 0.5, 0.1607], ["Ga", 0.5, 0.8333, 0.1607], ["Ga", 0.5, 0.3333, 0.1607], ["Ga", 0.6667, 0.6667, 0.1607], ["Ga", 0.8333, 1.0, 0.1607], ["Ga", 0.6667, 0.1667, 0.1607], ["Ga", 0.8333, 0.5, 0.1607], ["Ga", 0.0, 0.8333, 0.1607], ["Ga", 1.0, 0.3333, 0.1607], ["N", 0.0, 0.5, 0.1739], ["N", 0.1667, 0.8333, 0.1739], ["N", 0.0, 0.0, 0.1739], ["N", 0.1667, 0.3333, 0.1739], ["N", 0.3333, 0.6667, 0.1739], ["N", 0.3333, 0.1667, 0.1739], ["N", 0.5, 0.5, 0.1739], ["N", 0.6667, 0.8333, 0.1739], ["N", 0.5, 0.0, 0.1739], ["N", 0.6667, 0.3333, 0.1739], ["N", 0.8333, 0.6667, 0.1739], ["N", 0.8333, 0.1667, 0.1739], ["Ga", 0.0, 0.5, 0.2143], ["Ga", 0.1667, 0.8333, 0.2143], ["Ga", 0.0, 0.0, 0.2143], ["Ga", 0.1667, 0.3333, 0.2143], ["Ga", 0.3333, 0.6667, 0.2143], ["Ga", 0.3333, 0.1667, 0.2143], ["Ga", 0.5, 0.5, 0.2143], ["Ga", 0.6667, 0.8333, 0.2143], ["Ga", 0.5, 0.0, 0.2143], ["Ga", 0.6667, 0.3333, 0.2143], ["Ga", 0.8333, 0.6667, 0.2143], ["Ga", 0.8333, 0.1667, 0.2143], ["N", 0.1667, 0.6667, 0.2275], ["N", 0.3333, 1.0, 0.2275], ["N", 0.1667, 0.1667, 0.2275], ["N", 0.3333, 0.5, 0.2275], ["N", 0.5, 0.8333, 0.2275], ["N", 0.5, 0.3333, 0.2275], ["N", 0.6667, 0.6667, 0.2275], ["N", 0.8333, 1.0, 0.2275], ["N", 0.6667, 0.1667, 0.2275], ["N", 0.8333, 0.5, 0.2275], ["N", 0.0, 0.8333, 0.2275], ["N", 1.0, 0.3333, 0.2275], ["H", 0.3333, 1.0, 0.2485], ["H", 0.1667, 0.1667, 0.2485], ["H", 0.3333, 0.5, 0.2485], ["H", 0.5, 0.8333, 0.2485], ["H", 0.6667, 0.6667, 0.2485], ["H", 0.6667, 0.1667, 0.2485], ["H", 0.8333, 0.5, 0.2485], ["H", 0.0, 0.8333, 0.2485], ["H", 1.0, 0.3333, 0.2485], ["O", 0.4338, 0.1802, 0.7852], ["O", 0.0319, 0.0122, 0.9651], ["O", 0.1374, 0.6333, 0.6594], ["O", 0.521, 0.5066, 0.6196], ["Y", 0.0127, 0.8503, 0.9341], ["O", 0.1572, 0.4238, 0.8055], ["Si", 0.5789, 0.7166, 0.7754], ["Si", 0.3799, 0.362, 0.633], ["O", 0.7437, 0.0039, 0.7443], ["O", 0.4124, 0.621, 0.8754], ["O", 0.8266, 0.1624, 0.9636], ["O", 0.0699, 0.2145, 0.6568], ["O", 0.7924, 0.7147, 0.9568], ["O", 0.301, 0.3062, 0.7579], ["Si", 0.0557, 0.8553, 0.8639], ["O", 0.7292, 0.1133, 0.8701], ["Si", 0.5508, 0.0071, 0.6475], ["Si", 0.7306, 0.0225, 0.7771], ["O", 0.0541, 0.7354, 0.8438], ["O", 0.276, 0.3088, 0.6072], ["O", 0.4026, 0.1887, 0.8954], ["O", 0.329, 0.4028, 0.6607], ["O", 0.14, 0.7993, 0.7476], ["Si", 0.6889, 0.4016, 0.8674], ["Y", 0.2072, 0.4678, 0.8954], ["O", 0.3996, 0.9638, 0.7612], ["O", 0.2282, 0.9701, 0.8701], ["Si", 0.5492, 0.7665, 0.8844], ["Si", 0.0341, 0.6345, 0.7413], ["Y", 0.3551, 0.5019, 0.8344], ["O", 0.6436, 0.8674, 0.791], ["O", 0.1565, 0.4836, 0.8545], ["O", 0.4336, 0.2505, 0.6373], ["Si", 0.7288, 0.8631, 0.6669], ["O", 0.6047, 0.1688, 0.6585], ["O", 0.844, 0.9211, 0.9246], ["Si", 0.1569, 0.65, 0.6266], ["O", 0.6644, 0.8273, 0.8608], ["O", 0.5297, 0.0022, 0.6151], ["Si", 0.3213, 0.2333, 0.7888], ["Y", 0.8485, 0.0185, 0.8475], ["O", 0.5439, 0.0365, 0.9627], ["O", 0.5899, 0.2621, 0.8507], ["O", 0.314, 0.9345, 0.7083], ["O", 0.3149, 0.7053, 0.966], ["O", 0.09, 0.5439, 0.7567], ["O", 0.6937, 0.1601, 0.9194], ["O", 0.2127, 0.2519, 0.7048], ["Si", 0.2551, 0.045, 0.9009], ["O", 0.5495, 0.7397, 0.743], ["O", 0.5916, 0.7303, 0.9154], ["O", 0.4045, 0.901, 0.6625], ["O", 0.8738, 0.1411, 0.6181], ["Y", 0.4186, 0.867, 0.9313], ["O", 0.636, 0.8353, 0.9633], ["Si", 0.1554, 0.6356, 0.9522], ["O", 0.9869, 0.939, 0.8502], ["Y", 0.2373, 0.4855, 0.7669], ["Y", 0.4958, 0.0487, 0.8593], ["O", 0.9536, 0.237, 0.837], ["O", 0.1652, 0.7944, 0.6162], ["O", 0.1082, 0.7517, 0.9625], ["Si", 0.4823, 0.062, 0.7882], ["O", 0.7981, 0.3757, 0.8863], ["O", 0.8848, 0.6239, 0.7493], ["O", 0.6866, 0.6581, 0.7747], ["Si", 0.0063, 0.0397, 0.7762], ["O", 0.1554, 0.1063, 0.7925], ["O", 0.2006, 0.6375, 0.9205], ["O", 0.8842, 0.9567, 0.6556], ["O", 0.2967, 0.6459, 0.616], ["O", 0.353, 0.2148, 0.9617], ["O", 0.1327, 0.0719, 0.9119], ["O", 0.4726, 0.494, 0.9644], ["O", 0.784, 0.5382, 0.8487], ["O", 0.1902, 0.3278, 0.9604], ["O", 0.2801, 0.948, 0.9225], ["O", 0.7274, 0.8531, 0.7002], ["O", 0.0433, 0.1209, 0.7463], ["Si", 0.2772, 0.9424, 0.7401], ["O", 0.9927, 0.7852, 0.8932], ["Si", 0.1821, 0.3228, 0.6782], ["O", 0.9369, 0.8738, 0.7717], ["O", 0.6517, 0.1103, 0.7828], ["Si", 0.2017, 0.1854, 0.7349], ["Si", 0.9671, 0.091, 0.6355], ["O", 0.6642, 0.7023, 0.6561], ["Si", 0.8045, 0.2341, 0.893], ["O", 0.446, 0.9883, 0.8175], ["Si", 0.9234, 0.6003, 0.83], ["Si", 0.3898, 0.8597, 0.6946], ["Si", 0.7121, 0.7925, 0.9399], ["Si", 0.6765, 0.5863, 0.6383], ["O", 0.4315, 0.6143, 0.7896], ["O", 0.6801, 0.3232, 0.614], ["O", 0.9589, 0.4785, 0.8229], ["O", 0.3546, 0.3785, 0.9184], ["Si", 0.348, 0.3514, 0.9519], ["O", 0.6483, 0.9407, 0.6555], ["O", 0.8885, 0.0736, 0.7901], ["O", 0.0476, 0.0433, 0.6142], ["O", 0.5862, 0.4422, 0.8855], ["O", 0.6948, 0.3142, 0.9632], ["O", 0.0186, 0.5137, 0.6145], ["Y", 0.9936, 0.1361, 0.9355], ["Si", 0.1467, 0.5837, 0.6896], ["Si", 0.6922, 0.1763, 0.9523], ["O", 0.3044, 0.6926, 0.7008], ["O", 0.1365, 0.4307, 0.6904], ["Si", 0.4193, 0.3432, 0.8902], ["O", 0.5404, 0.9228, 0.7088], ["O", 0.9632, 0.2713, 0.9026], ["Si", 0.8512, 0.7028, 0.7741], ["O", 0.7992, 0.6553, 0.6164], ["O", 0.3738, 0.3523, 0.8105], ["O", 0.4896, 0.8762, 0.8903], ["O", 0.0405, 0.4882, 0.9643], ["O", 0.8898, 0.6551, 0.8019], ["Si", 0.6001, 0.2958, 0.6425], ["O", 0.248, 0.0713, 0.7382], ["Si", 0.6405, 0.8782, 0.724], ["O", 0.6622, 0.4544, 0.6563], ["O", 0.0322, 0.5947, 0.7085], ["O", 0.3144, 0.3515, 0.8686], ["Si", 0.0429, 0.3973, 0.8302]]}, "definitions": "The barrier for holes is the channel's valence edge less the insulator's, and that for electrons is the insulator's conduction edge less the channel's. By our own rule, the glass's valence edge passes over one filled level for every 20 anions, which in oxides usually puts it 0.2 to 0.7 eV under the highest, and with nitrogen can put it further. Its conduction edge passes over up to as many empty levels that are spread over fewer than ten atoms.", "run_times": ["r²SCAN and HSE06 on the channel's crystal (4 atoms): 11 s on 16 vCPUs (Intel Xeon).", "melt, quench and vibrations of the glass with PET-MAD, 6 runs (116 atoms): 2,917 to 3,143 s each on 4 vCPUs (AMD EPYC).", "r²SCAN relaxation of the glass in the DFT code, 6 runs (116 atoms): 120 to 729 s each on 16 vCPUs (AMD EPYC, Intel Xeon).", "levels of the glass in the DFT code, once with HSE06 and twice with dielectric-dependent PBE0, 6 runs (116 atoms): 244 to 573 s each on 16 vCPUs (AMD EPYC, Intel Xeon).", "melt and quench of the insulator on the channel with PET-MAD, 10 runs (293 atoms): 871 to 1,643 s each on 16 vCPUs (AMD EPYC, Intel Xeon).", "r²SCAN relaxation of the stack in the DFT code, 10 runs (383 atoms): 288 to 1,454 s each on 16 vCPUs (AMD EPYC, Intel Xeon)."]}